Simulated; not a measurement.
{"formula": "W3MoFe8", "space_group": "P3m1", "property": "relaxed structure and formation energy", "method": {"name": "r²SCAN", "program": "dft", "known_error": "On magnetic metals in our tests, it missed measured formation enthalpies by 0.08 eV per atom and volumes by 2% on average. Its competing phases and elements may have used any of our builds. Put on one zero, their energies agreed within 0.13 meV per atom in nine of ten, but about one magnetic run in fifty ended in another state."}, "notes": ["A learned potential took the relaxation's first steps, and DFT finished it. No distortion of lower symmetry was looked for, except any that an order of spins or orbitals brings, so the crystal may be unstable against one.", "The values with spin–orbit coupling rest on a further run, with no atom moved and the spins started along c. All the others leave it out.", "The hull is built from a list of measured and predicted phases of these elements, in the same method. Most of those were relaxed by a learned potential and then loosely by DFT, which in a few left the potential's cell as it was.", "In our tests the cohesive energies of 22 transition metals missed by 0.4 eV per atom on average, and a compound carries its elements' errors in proportion.", "The states at the Fermi level are averaged over about 0.1 eV.", "A label such as W1 counts that element's sites, in the structure's order.", "The formation energy is relative to bcc W, bcc Mo and ferromagnetic bcc Fe.", "Our list of phases has no other structure of this formula, so none was compared.", "r²SCAN puts the magnetic metals Cr, Fe and Co too low in energy beside many of their compounds, so one that has been made can seem unstable, most of all where that element is among its competing phases. In our tests, the formation energies of CoSb, Co₂P, Zr₂Co, HfCo₂, FeGe, FeSi and Cr₃Si lay about 0.1 to 0.2 eV per atom above measured ones, but those of Pt's alloys with Cr or Fe (CrPt₃, FePt, FePt₃ and Fe₃Pt) lay about as far below.", "r²SCAN can give a metal moments that are too large, or that the real one lacks, and can choose the wrong order."], "values": {"formation_energy_eV_per_atom": 0.135, "energy_above_hull_meV_per_atom": 136, "cohesive_energy_eV_per_atom": 5.44, "band_gap_eV": 0.0, "states_at_fermi_level_per_eV_per_atom": 0.67, "unenhanced_sommerfeld_coefficient_mJ_per_K2_per_mol_of_atoms": 1.59, "density_g_per_cm3": 11.71, "volume_Å3_per_atom": 12.93, "magnetic_order": "ferromagnetic", "kind_of_order_is_decided_in_this_method": true, "net_moment_μB_per_formula_unit": 20.94, "formation_energy_with_spin_orbit_eV_per_atom": 0.14, "band_gap_with_spin_orbit_eV": 0.0, "states_at_fermi_level_with_spin_orbit_per_eV_per_atom": 0.68, "dimensions_of_bonding": 3, "is_polar": true, "nearest_neighbours_Å": {"Fe–Fe": 2.35, "W–Fe": 2.77, "Mo–Fe": 2.78}, "neighbours": {"W1": "12 Fe (3 at 2.78 and 9 at 2.81 Å), 3 Mo at 2.92 Å and 1 W at 2.96 Å", "W2": "12 Fe (3 at 2.77, 3 at 2.80 and 6 at 2.82 Å) and 4 W (3 at 2.92 and 1 at 2.96 Å)", "W3": "12 Fe (3 at 2.77, 3 at 2.80 and 6 at 2.82 Å), 3 W at 2.92 Å and 1 Mo at 2.97 Å", "Mo": "12 Fe (3 at 2.78, 3 at 2.80 and 6 at 2.82 Å) and 4 W (3 at 2.92 and 1 at 2.97 Å)", "Fe1": "6 Fe at 2.41 Å and 6 W at 2.80 Å [icosahedron]", "Fe2": "6 Fe at 2.41 Å, 3 Mo at 2.80 Å and 3 W at 2.81 Å [icosahedron]", "Fe3": "6 Fe (2 at 2.35, 2 at 2.41 and 2 at 2.44 Å), 5 W (1 at 2.77, 2 at 2.81 and 2 at 2.82 Å) and 1 Mo at 2.78 Å [icosahedron]", "Fe4": "6 Fe (2 at 2.35, 2 at 2.41 and 2 at 2.44 Å), 4 W (1 at 2.77, 1 at 2.78 and 2 at 2.82 Å) and 2 Mo at 2.82 Å [icosahedron]"}, "lowest_mixture_of_other_formulas": [{"formula": "Fe", "share_of_atoms": 0.667}, {"formula": "W7Mo", "space_group": "R-3m", "share_of_atoms": 0.222, "formation_energy_eV_per_atom": -0.003, "structure_is_from": "Alexandria"}, {"formula": "WMo", "space_group": "Pm-3m", "share_of_atoms": 0.111, "formation_energy_eV_per_atom": -0.008, "structure_is_from": "OQMD"}], "energy_above_that_mixture_meV_per_atom": 136}, "structure": {"cell": {"a": 4.789, "c": 7.811}, "sites": [["W", "1a", 0, 0, 0], ["W", "1a", 0, 0, 0.3791], ["W", "1b", "1/3", "2/3", 0.4989], ["Mo", "1b", "1/3", "2/3", 0.8789], ["Fe", "1c", "2/3", "1/3", 0.4392], ["Fe", "1c", "2/3", "1/3", 0.9392], ["Fe", "3d", 0.4969, 0.5031, 0.1894], ["Fe", "3d", 0.8365, 0.1635, 0.689]], "relaxed_in": "r²SCAN", "before_relaxation": {"source": "a calculated one from the Alexandria database", "space_group": "P3m1", "cell": {"a": 4.673, "c": 7.788}, "sites": [["W", "1a", 0, 0, 0], ["W", "1a", 0, 0, 0.3616], ["W", "1b", "1/3", "2/3", 0.5005], ["Mo", "1b", "1/3", "2/3", 0.8615], ["Fe", "1c", "2/3", "1/3", 0.4314], ["Fe", "1c", "2/3", "1/3", 0.9311], ["Fe", "3d", 0.4964, 0.5036, 0.1813], ["Fe", "3d", 0.8372, 0.1628, 0.681]]}}, "notes_on_the_results": {"notes": ["The relaxed crystal is itself among the listed phases, one from Alexandria."]}, "run_times": {"relaxation_and_ground_state": ["The learned potential PET-OMat, first guess at the structure, which DFT may not use (12 atoms): 9 s on 4 vCPUs (AMD EPYC).", "r²SCAN single point, 10 runs (12 atoms): from 13 s (75 k-points, spin-polarised) to 37 s (320 k-points, spin-polarised, light settings) on 4 vCPUs (AMD EPYC), summing to 4.7 min.", "r²SCAN single point, 16 runs (spin-polarised): from 13 s (12 atoms, 384 k-points, light settings) to 79 s (24 atoms, 432 k-points) on 16 vCPUs (AMD EPYC), summing to 9.2 min.", "r²SCAN relaxation, 3 runs (spin-polarised, 6 steps): from 24 s (12 atoms, 288 k-points) to 31 s (24 atoms, 144 k-points) on 16 vCPUs (AMD EPYC), summing to 80 s.", "r²SCAN single point with band energies (12 atoms, 864 k-points, bands at 190 k-points, spin-polarised): 39 s on 16 vCPUs (AMD EPYC).", "r²SCAN single point with density of states (12 atoms, 144 k-points, 1,152-point k-mesh for the density of states, spin-polarised): 25 s on 16 vCPUs (AMD EPYC).", "r²SCAN+SOC single point with density of states (12 atoms, 144 k-points, 1,152-point k-mesh for the density of states): 72 s on 16 vCPUs (AMD EPYC).", "Together these used 3.7 vCPU-hours."]}}